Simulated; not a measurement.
{"formula": "Sc2O3", "space_group": "Ia-3", "property": "point defect", "of": {"defect": "interstitial Na"}, "method": {"name": "r²SCAN supercell at one k-point, searched from several starting structures in PBEsol, corrected for its size, and set against HSE06's band edges, with the energies of the states that are stable or nearly so from a larger supercell of 160 atoms", "program": "VASP 6.6.1, with our DFT code for the band edges and the permittivity, and pydefect 0.10.1 for the correction", "known_error": "This sort of defect wasn't checked systematically, but donors' levels deeper than 0.1 eV were 0.4 eV from measured ones on average, and anion vacancies' 0.6 eV; formation energies were 0.5 eV off for Schottky and Frenkel pairs, nearly all in halides, and a like calculation of neutral oxygen vacancies was 0.8 eV off; those tests had no larger supercell."}, "notes": ["Only its likeliest places were calculated, so a lower one may have been missed. Only the nearest neighbours are listed, so longer bonds may be left out. HSE06 often makes so wide a gap too narrow, by a few tenths of an eV or, in the widest, by over 2 eV, so levels may lie further from one edge or both than is given, and one just inside the true gap may be missed. The edges' error also passes into the formation energies of charged states, and of those with a shallow or localised carrier.", "The remaining notes are on the crystal's structure and ground state.", "The gap in r²SCAN is typically 20 to 30% too narrow, by our tests."], "caution": "Some of these results are doubtful; see the notes after them.", "values": {"host_band_gap_eV": 5.7, "stable_charges": [1, 0], "further_charges_may_be_stable": true, "transition_levels": [{"charges": "+1/0", "above_valence_band_eV": 4.92, "below_conduction_band_eV": 0.77}], "formation_energy_with_fermi_level_at_valence_band_top_eV": {"+1": -1.88, "0": 3.04}, "formation_energy_with_fermi_level_in_mid_gap_eV": 0.97, "growth_for_these_energies": {"favours_the_defect": "most", "chemical_potentials_from_elements_at_0_K_eV": {"Na": 0.0}, "in_equilibrium_with": ["elemental Na"]}, "unpaired_electrons": {"+1": 0, "0": 1}, "capture_of_a_carrier": {"charge_before": 0, "captures": "hole", "zero_phonon_line_eV": 4.92, "relaxation_energy_eV": 1.08, "mean_phonon_energy_meV": 60, "huang_rhys_factor": 17.8, "classical_barrier_to_nonradiative_capture_eV": 3.43, "emission_peak_if_radiative_eV": 3.84, "emission_width_at_300_K_eV": 0.66}}, "structure": {"cell": {"a": 9.836}, "sites": [["Sc", "8a", 0, 0, 0], ["Sc", "24d", 0.2859, 0, 0.25], ["O", "48e", 0.0955, 0.1415, 0.6312]], "relaxed_in": "r²SCAN", "starting_structure": "a measured one from the Crystallography Open Database"}, "ground_state": {"method": "r²SCAN", "program": "our DFT code", "energy_above_hull_meV_per_atom": 0, "magnetic_order": "none"}, "notes_on_the_results": {"notes": ["Charges from +1 to −3 were calculated, in a supercell of 80 atoms whose images lie 9.8 Å apart. There, at one mean-value k-point, away from Γ, VASP relaxed 13 defect structures with PBEsol, and then, with r²SCAN, the best at each charge that the defect held. A relaxation stops, often at its first step in the second functional, once it is predicted to gain under 4 meV more in the first or 8 meV in the second, and that gain is counted. One that runs out of steps may have up to 50 meV left. The size correction (after Kumagai and Oba) uses a static permittivity of 15.6.", "Aligned by the mean electrostatic potential, HSE06's valence-band top lies 0.68 eV below r²SCAN's, and its conduction-band bottom 0.57 eV above r²SCAN's, whose gap is 4.45 eV with the supercell's settings. Unless it is said below, a deep level stays put while those edges move, so its depth changes by that edge's shift.", "With r²SCAN, VASP also relaxed the states that are stable or nearly so in a larger supercell, of 160 atoms whose images lie 13.9 Å apart, and corrected them likewise. That changed their energies by −0.01 eV at +1, +0.03 eV at 0, 0.00 eV at 0 with the electron trapped, +0.10 eV at −1 and +0.04 eV at −2. The results include those changes, while the structures, the relaxation that follows a capture and any other state's energy are the first cell's. Counting from the valence-band top, the first cell alone gave (+1/0) at 4.89 eV; (0/−1) at 5.08 eV. Not all of that is settled.", "At a charge of +1, it has 6 O at 2.20 to 2.23 Å and 4 Sc at 2.50 Å. At a charge of 0, with one unpaired electron and 44% of the atoms' spin on one Sc, it has 6 O at 2.18 to 2.28 Å and 4 Sc at 2.53 Å. At a charge of −1, it has 6 O at 2.18 to 2.29 Å and 4 Sc at 2.56 Å.", "At a charge of 0 the defect can capture a hole from the valence-band top, which frees 4.92 eV. The atoms then move, by 2.1 amu^½ Å in mass-weighted distance, and give 1.08 eV to phonons, so the emission peaks at 3.84 eV. Of that relaxation, 0.23 eV is the correction for the cell's size, mostly for the ions' polarisation beyond it. The motion and its forces are only those within the cell. By the forces that set off that motion, the phonons' mean energy is 60 meV, and so the Huang–Rhys factor is 18. That makes the band 0.60 eV wide at half its height in the cold, and 0.66 eV at 300 K. The two states' parabolas cross 3.4 eV up, which is the classical barrier to capture without light. Any error in HSE06's gap passes into these energies. Stiff modes rule the phonons' mean energy, so the Huang–Rhys factor is a lower bound. The hole is taken from its band's edge, though by this method it first traps itself in this crystal, by 0.44 eV, which would lower the zero-phonon line by as much. In our tests in GaN, this method's emission peaks were 0.15 to 0.9 eV too low.", "At a charge of −1 the defect has more electrons than its kind usually holds. The extra electrons may be trapped on the host's atoms beside it, and no run shows whether they would be lower if trapped far away.", "A charge more negative than 0 would be unusual for this defect, and isn't counted. Whether a charge more negative than 0 is stable isn't known, since that turns on an energy that this method can't give.", "These numbers aren't settled, and are only for information. With the Fermi level at the valence-band top, the formation energy came out at 8.20 eV at a charge of −1 and 14.20 eV at −2. Counted from the valence-band top, the runs put the level (0/−1) at 5.16 eV.", "With the Fermi level less than 1.88 eV above the valence-band top its energy is below zero, so it would form until it had pushed the Fermi level back.", "The functionals r²SCAN, HSE06 and DD-RSH-CAM agree that this defect can turn positive (a donor level), and that it is stable at a charge of +1 and 0. A level counts here however deep it is, and needn't dope the crystal. Further charges may be stable in each. The one level that can be compared is (+1/0): r²SCAN, HSE06 and DD-RSH-CAM put it 86%, 89% and 84% of the way up their gaps, and differ by 5% of the gap. These results aren't independent: each hybrid starts from r²SCAN's structures and spins and tries no other charge, and r²SCAN takes HSE06's band edges.", "Across a series of dopants between the atoms in this crystal, r²SCAN, HSE06 and DD-RSH-CAM mostly agree on the trend of the levels that all three give as values. Among 12 dopants, 86 pairs of those levels have the same charges and lie at least 5% of the gap apart in some functional, and all three put 81 of these pairs in the same order. That leaves out any level that one of them doesn't settle, on which they may agree less. On whether a dopant can turn positive, negative, both or neither anywhere in the gap, they agree for 13 of the 13 whose stable charges all three give.", "The remaining notes are on the crystal's structure and ground state.", "Only estimates put some other structures of this formula higher, so one may still be lower. They rest partly on a stored DFT result in ABINIT's r²SCAN, shifted by a fit to the scale of our DFT code's r²SCAN, and partly on a structure that a learned potential relaxed, and DFT didn't."]}, "run_times": {"this_property": ["Our DFT code, r²SCAN single point (40 atoms, 3×3×3 k-mesh): 9 s on 4 vCPUs (AMD EPYC).", "Our DFT code, HSE06 single point with band energies (40 atoms, 3×3×3 k-mesh, bands at 3 k-points): 2.1 min on 16 vCPUs (AMD EPYC).", "Our DFT code, r²SCAN single point with band energies (40 atoms, 4×4×4 k-mesh, bands at 4 k-points): 6 s on 16 vCPUs (AMD EPYC).", "Our DFT code, r²SCAN DFPT Γ-point phonons, permittivity and Born charges with their ground state (40 atoms, 3×3×3 k-mesh, further k-points of its own for the field's response): 77 s on 16 vCPUs (AMD EPYC).", "pydefect, finite-size charge corrections, 26 runs: 2 to 3 s each on 4 vCPUs, summing to 69 s.", "Its runs, timed or not, include those on the perfect crystal, and any on an element, but not those behind its hull of competing phases."]}}